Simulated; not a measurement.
{"formula": "Hf2Sb2S7", "space_group": "Imm2", "property": "effective masses", "method": {"name": "r²SCAN+rVV10 without spin–orbit coupling or phonons, as the bare bands' conductivity masses, averaged over each edge's carriers at 300 K", "program": "The DFT code and BoltzTraP2 26.3.1", "known_error": "In our tests against HSE06 with spin–orbit coupling, r²SCAN's mean masses were 8% off for the electrons of 12 semiconductors and 13% off for the holes of nine, which were mostly too light."}, "notes": ["A carrier's mass is the harmonic mean over directions.", "The distance to the next band is the least at one k-point, among the states within 0.1 eV of the edge.", "Coordinates of k are in the reciprocal axes of the conventional cell.", "The remaining notes are on the crystal's structure and ground state.", "The gap in r²SCAN+rVV10 is typically 20 to 30% too narrow, by our tests."], "caution": "Some of these results are doubtful; see the notes after them.", "values": {"electron_mass_mₑ": 0.95, "electron_masses_by_direction_mₑ": {"along a": 0.41, "along b": 1.7, "along c": 8.1}, "electron_density_of_states_mass_mₑ": 2.1, "effective_density_of_conduction_states_at_300_K_per_cm3": 7.8e+19, "conduction_bottom_at": "near k = (0, 0, 0.36)", "distance_to_the_next_conduction_band_eV": 0.51, "hole_mass_mₑ": 1.4, "hole_masses_by_direction_mₑ": {"along b": 0.68, "along a": 2.2, "along c": 4.1}, "hole_density_of_states_mass_mₑ": 2.6, "effective_density_of_valence_states_at_300_K_per_cm3": 1e+20, "valence_top_at": "near k = (0, 0, 0.64)", "distance_to_the_next_valence_band_eV": 0.08}, "structure": {"cell": {"a": 3.657, "b": 13.549, "c": 11.287}, "sites": [["Hf", "2a", 0, 0, 0], ["Hf", "2b", 0, 0.5, 0.2073], ["Sb", "4d", 0, 0.2152, 0.4946], ["S", "2a", 0, 0, 0.5453], ["S", "4d", 0, 0.1114, 0.8259], ["S", "4d", 0, 0.3078, 0.1411], ["S", "4d", 0, 0.3897, 0.5859]], "relaxed_in": "r²SCAN+rVV10", "starting_structure": "a calculated one from the Alexandria database"}, "ground_state": {"method": "r²SCAN+rVV10", "program": "dft", "energy_above_hull_meV_per_atom": 116, "magnetic_order": "none"}, "notes_on_the_results": {"notes": ["HSE06 puts the valence top at zone-boundary point k = (0, 1, 0), so the holes' masses may differ from these.", "The remaining notes are on the crystal's structure and ground state.", "The crystal's relaxation moved far from the starting structure."]}, "run_times": {"this_property": ["r²SCAN+rVV10 single point with band energies, 6 runs (11 atoms, 40 k-points): from 9 s (bands at 44 k-points) to 42 s (bands at 320 k-points) on 16 vCPUs (AMD EPYC), summing to 2.5 min.", "r²SCAN+rVV10 single point with band energies (11 atoms, 40 k-points, bands at 2 k-points): 11 s on 4 vCPUs (AMD EPYC).", "BoltzTraP2, band interpolation and Boltzmann transport (11 atoms, 3 bands, 637 irreducible k-points): 14 s on 4 vCPUs (AMD EPYC).", "Together these used 41 vCPU-minutes."]}}